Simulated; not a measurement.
{"series": "on several surfaces: MgCp₂ dissociates at its bond to Cp", "what_changes": "the surface", "about": "These values are gathered from the members' own records, and the series may have further members that aren't given here. A pair of members is compared in the methods that have both. The methods disagree on it if two put it in opposite orders, each by more than any stated margin, and it's otherwise too close to tell if one is within that margin. Signs are counted likewise. A percentage is null where the mean size is within the margin. Agreement between methods doesn't show that they're right.", "quantities": [{"quantity": "the barrier from the lowest earlier minimum on the surface to the saddle, in eV"}, {"quantity": "the largest rise on the whole way from the reactants to the products, any desorption included, in eV"}, {"quantity": "the saddle's energy from the gas, in eV", "methods_and_checks": ["Plane-wave PAW DFT on slabs in VASP 6.6.1, with no zero-point terms. A learned potential proposed the structures, r²SCAN+rVV10 converged them, and any other method is a single point on those. This sort of step missed our check against measurements. Against 2 measured activation energies of water's and methanol's sticking on Si(001), with zero-point terms added, r²SCAN+rVV10 was off by 0.45 eV on average (123% of their mean size), and too low in each. On the same structures the error was 0.27 eV (74%) in HSE06-D3(BJ), 0.33 eV (92%) in rev-vdW-DF2, 0.15 eV (40%) in RPBE. An apparent activation energy of sticking is only a rough measure of the saddle's energy from the gas. No precursor was checked. These checks, and any counts of repeated searches, are from calculations in our DFT code, another code. On our DFT code's structures for 81 cases, VASP's barriers and energies differed from that code's by a mean 0.016 eV in r²SCAN+rVV10 (1.4% of their mean size), by 0.009 eV or less in HSE06-D3(BJ) and RPBE (under 1%), and by 0.031 eV in rev-vdW-DF2 (3%). In the 38 quickest of 64 cases that were repeated whole, r²SCAN+rVV10's values differed by a median 0.013 eV (1%). But three of those searches ended with another path or site, and had values up to fourfold, or 1.5 eV, apart. RPBE has no dispersion term, so can put a state that dispersion binds, as it does a large adsorbed molecule, far too high. The methods' agreement is therefore also counted without it."], "members": [{"member": "bare amorphous InGaZnO₄", "note": "No path was found."}, {"member": "bare anatase TiO₂(101)", "note": "No path was found."}, {"member": "bare monoclinic HfO₂(-111)", "note": "Its own record lists a doubt. ", "r²SCAN+rVV10": -0.73, "HSE06-D3(BJ)": -0.87, "rev-vdW-DF2": -0.58, "RPBE": 0.81}, {"member": "bare monoclinic ZrO₂(-111)", "note": "No saddle was found, and the barrier is unknown."}, {"member": "bare wurtzite ZnO(10-10)", "note": "Its own record lists a doubt. Its path starts with one bond already parted, for which no saddle was located. Its path starts with a bond already parted, so its barrier may be only a later part's.", "r²SCAN+rVV10": -2.57, "HSE06-D3(BJ)": -2.6, "rev-vdW-DF2": -2.31, "RPBE": -0.71}, {"member": "bare α-Al₂O₃(0001)", "note": "Only a part of the step has a saddle."}, {"member": "bare α-quartz SiO₂(0001), closed by siloxane bridges", "note": "Its value was withheld."}, {"member": "bare β-Si₃N₄(0001)", "note": "Only a later part of the step has a saddle."}], "agreement": {"margin": 0.03, "all methods but RPBE": {"on_each_member's_sign": {"agree": 2, "disagree": 0}, "on_each_pair's_order": {"agree": 1, "disagree": 0}}, "all methods": {"on_each_member's_sign": {"agree": 1, "disagree": 1}, "on_each_pair's_order": {"agree": 1, "disagree": 0}}, "HSE06-D3(BJ) against r²SCAN+rVV10": {"on_each_member's_sign": {"agree": 2, "disagree": 0}, "on_each_pair's_order": {"agree": 1, "disagree": 0}, "mean_difference": -0.085, "mean_absolute_difference_as_percent_of_the_mean_size": 5.2, "mean_absolute_difference_in_changes_between_members_as_percent_of_their_mean_size": 6.0}, "rev-vdW-DF2 against r²SCAN+rVV10": {"on_each_member's_sign": {"agree": 2, "disagree": 0}, "on_each_pair's_order": {"agree": 1, "disagree": 0}, "mean_difference": 0.205, "mean_absolute_difference_as_percent_of_the_mean_size": 12.4, "mean_absolute_difference_in_changes_between_members_as_percent_of_their_mean_size": 6.0}, "RPBE against r²SCAN+rVV10": {"on_each_member's_sign": {"agree": 1, "disagree": 1}, "on_each_pair's_order": {"agree": 1, "disagree": 0}, "mean_difference": 1.7, "mean_absolute_difference_as_percent_of_the_mean_size": 103.0, "mean_absolute_difference_in_changes_between_members_as_percent_of_their_mean_size": 17.4}}}, {"quantity": "the adsorption energy, in eV", "methods_and_checks": ["Plane-wave PAW DFT on slabs in VASP 6.6.1, with no zero-point terms. A learned potential proposed the structures, r²SCAN+rVV10 converged them, and any other method is a single point on those. This sort of step missed our check against measurements. Against 2 measured activation energies of water's and methanol's sticking on Si(001), with zero-point terms added, r²SCAN+rVV10 was off by 0.45 eV on average (123% of their mean size), and too low in each. On the same structures the error was 0.27 eV (74%) in HSE06-D3(BJ), 0.33 eV (92%) in rev-vdW-DF2, 0.15 eV (40%) in RPBE. An apparent activation energy of sticking is only a rough measure of the saddle's energy from the gas. No precursor was checked. These checks, and any counts of repeated searches, are from calculations in our DFT code, another code. On our DFT code's structures for 81 cases, VASP's barriers and energies differed from that code's by a mean 0.016 eV in r²SCAN+rVV10 (1.4% of their mean size), by 0.009 eV or less in HSE06-D3(BJ) and RPBE (under 1%), and by 0.031 eV in rev-vdW-DF2 (3%). In the 38 quickest of 64 cases that were repeated whole, r²SCAN+rVV10's values differed by a median 0.013 eV (1%). But three of those searches ended with another path or site, and had values up to fourfold, or 1.5 eV, apart. RPBE has no dispersion term, so can put a state that dispersion binds, as it does a large adsorbed molecule, far too high. The methods' agreement is therefore also counted without it."], "members": [{"member": "bare amorphous InGaZnO₄", "note": "Its value was withheld."}, {"member": "bare anatase TiO₂(101)", "note": "Its own record lists a doubt. In its adsorbed state a ligand has slipped on its centre. A deeper minimum, in which a bond had already parted, isn't counted.", "r²SCAN+rVV10": -1.27, "HSE06-D3(BJ)": -1.48, "rev-vdW-DF2": -1.07, "RPBE": 0.5}, {"member": "bare monoclinic HfO₂(-111)", "note": "Its own record lists a doubt. ", "r²SCAN+rVV10": -1.08, "HSE06-D3(BJ)": -1.14, "rev-vdW-DF2": -0.9, "RPBE": 0.34}, {"member": "bare monoclinic ZrO₂(-111)", "note": "Its own record lists a doubt. In its adsorbed state a ligand has slipped on its centre. Its path starts with a bond already parted, so its barrier may be only a later part's.", "r²SCAN+rVV10": -2.0, "HSE06-D3(BJ)": -2.26, "rev-vdW-DF2": -1.71, "RPBE": 0.35}, {"member": "bare α-Al₂O₃(0001)", "note": "Its own record lists a doubt. ", "r²SCAN+rVV10": -1.27, "HSE06-D3(BJ)": -1.38, "rev-vdW-DF2": -1.13, "RPBE": -0.26}, {"member": "bare α-quartz SiO₂(0001), closed by siloxane bridges", "note": "Its own record lists a doubt.", "r²SCAN+rVV10": -0.43, "HSE06-D3(BJ)": -0.53, "rev-vdW-DF2": -0.39, "RPBE": 0.25}, {"member": "bare β-Si₃N₄(0001)", "note": "Its own record lists a doubt. In its adsorbed state a ligand has slipped on its centre. Its path starts with one bond already parted, for which no saddle was located. A deeper minimum, in which a bond had already parted, isn't counted.", "r²SCAN+rVV10": -3.33, "HSE06-D3(BJ)": -3.64, "rev-vdW-DF2": -3.16, "RPBE": -1.29}], "agreement": {"margin": 0.03, "all methods but RPBE": {"on_each_member's_sign": {"agree": 6, "disagree": 0}, "on_each_pair's_order": {"agree": 14, "disagree": 1}}, "all methods": {"on_each_member's_sign": {"agree": 2, "disagree": 4}, "on_each_pair's_order": {"agree": 8, "disagree": 6, "too_close_to_tell": 1}}, "HSE06-D3(BJ) against r²SCAN+rVV10": {"on_each_member's_sign": {"agree": 6, "disagree": 0}, "on_each_pair's_order": {"agree": 14, "disagree": 0, "too_close_to_tell": 1}, "mean_difference": -0.175, "mean_absolute_difference_as_percent_of_the_mean_size": 11.2, "mean_absolute_difference_in_changes_between_members_as_percent_of_their_mean_size": 10.6}, "rev-vdW-DF2 against r²SCAN+rVV10": {"on_each_member's_sign": {"agree": 6, "disagree": 0}, "on_each_pair's_order": {"agree": 14, "disagree": 0, "too_close_to_tell": 1}, "mean_difference": 0.17, "mean_absolute_difference_as_percent_of_the_mean_size": 10.9, "mean_absolute_difference_in_changes_between_members_as_percent_of_their_mean_size": 8.3}, "RPBE against r²SCAN+rVV10": {"on_each_member's_sign": {"agree": 2, "disagree": 4}, "on_each_pair's_order": {"agree": 8, "disagree": 5, "too_close_to_tell": 2}, "mean_difference": 1.54, "mean_absolute_difference_as_percent_of_the_mean_size": 98.8, "mean_absolute_difference_in_changes_between_members_as_percent_of_their_mean_size": 68.3}}}, {"quantity": "the reaction energy, in eV", "methods_and_checks": ["Plane-wave PAW DFT on slabs in VASP 6.6.1, with no zero-point terms. A learned potential proposed the structures, r²SCAN+rVV10 converged them, and any other method is a single point on those. This sort of step missed our check against measurements. Against 2 measured activation energies of water's and methanol's sticking on Si(001), with zero-point terms added, r²SCAN+rVV10 was off by 0.45 eV on average (123% of their mean size), and too low in each. On the same structures the error was 0.27 eV (74%) in HSE06-D3(BJ), 0.33 eV (92%) in rev-vdW-DF2, 0.15 eV (40%) in RPBE. An apparent activation energy of sticking is only a rough measure of the saddle's energy from the gas. No precursor was checked. These checks, and any counts of repeated searches, are from calculations in our DFT code, another code. On our DFT code's structures for 81 cases, VASP's barriers and energies differed from that code's by a mean 0.016 eV in r²SCAN+rVV10 (1.4% of their mean size), by 0.009 eV or less in HSE06-D3(BJ) and RPBE (under 1%), and by 0.031 eV in rev-vdW-DF2 (3%). In the 38 quickest of 64 cases that were repeated whole, r²SCAN+rVV10's values differed by a median 0.013 eV (1%). But three of those searches ended with another path or site, and had values up to fourfold, or 1.5 eV, apart. RPBE has no dispersion term, so can put a state that dispersion binds, as it does a large adsorbed molecule, far too high. The methods' agreement is therefore also counted without it."], "members": [{"member": "bare amorphous InGaZnO₄", "note": "Its own record lists a doubt. A deeper minimum, in which a bond had already parted, isn't counted. It lies at whichever site of one amorphous patch its own search chose, so a difference from another member can be that of their sites.", "r²SCAN+rVV10": -3.26, "HSE06-D3(BJ)": -3.43, "rev-vdW-DF2": -3.03, "RPBE": -1.43}, {"member": "bare anatase TiO₂(101)", "note": "Its own record lists a doubt. A deeper minimum, in which a bond had already parted, isn't counted.", "r²SCAN+rVV10": -1.4, "HSE06-D3(BJ)": -1.57, "rev-vdW-DF2": -1.19, "RPBE": 0.72}, {"member": "bare monoclinic HfO₂(-111)", "note": "Its own record lists a doubt. ", "r²SCAN+rVV10": -2.3, "HSE06-D3(BJ)": -2.53, "rev-vdW-DF2": -2.01, "RPBE": -0.09}, {"member": "bare monoclinic ZrO₂(-111)", "note": "Its own record lists a doubt. Its path starts with a bond already parted, so its barrier may be only a later part's.", "r²SCAN+rVV10": -2.14, "HSE06-D3(BJ)": -2.45, "rev-vdW-DF2": -1.93, "RPBE": -0.05}, {"member": "bare wurtzite ZnO(10-10)", "note": "Its own record lists a doubt. Its path starts with a bond already parted, so its barrier may be only a later part's.", "r²SCAN+rVV10": -2.66, "HSE06-D3(BJ)": -2.67, "rev-vdW-DF2": -2.36, "RPBE": -0.7}, {"member": "bare α-Al₂O₃(0001)", "note": "Its own record lists a doubt. ", "r²SCAN+rVV10": -3.29, "HSE06-D3(BJ)": -3.62, "rev-vdW-DF2": -3.15, "RPBE": -1.58}, {"member": "bare α-quartz SiO₂(0001), closed by siloxane bridges", "note": "Its value was withheld."}, {"member": "bare β-Si₃N₄(0001)", "note": "Its own record lists a doubt. A deeper minimum, in which a bond had already parted, isn't counted.", "r²SCAN+rVV10": -3.85, "HSE06-D3(BJ)": -4.23, "rev-vdW-DF2": -3.76, "RPBE": -1.9}], "agreement": {"margin": 0.03, "all methods but RPBE": {"on_each_member's_sign": {"agree": 7, "disagree": 0}, "on_each_pair's_order": {"agree": 20, "disagree": 0, "too_close_to_tell": 1}}, "all methods": {"on_each_member's_sign": {"agree": 6, "disagree": 1}, "on_each_pair's_order": {"agree": 20, "disagree": 0, "too_close_to_tell": 1}}, "HSE06-D3(BJ) against r²SCAN+rVV10": {"on_each_member's_sign": {"agree": 7, "disagree": 0}, "on_each_pair's_order": {"agree": 20, "disagree": 0, "too_close_to_tell": 1}, "mean_difference": -0.229, "mean_absolute_difference_as_percent_of_the_mean_size": 8.5, "mean_absolute_difference_in_changes_between_members_as_percent_of_their_mean_size": 14.8}, "rev-vdW-DF2 against r²SCAN+rVV10": {"on_each_member's_sign": {"agree": 7, "disagree": 0}, "on_each_pair's_order": {"agree": 20, "disagree": 0, "too_close_to_tell": 1}, "mean_difference": 0.21, "mean_absolute_difference_as_percent_of_the_mean_size": 7.8, "mean_absolute_difference_in_changes_between_members_as_percent_of_their_mean_size": 9.0}, "RPBE against r²SCAN+rVV10": {"on_each_member's_sign": {"agree": 6, "disagree": 1}, "on_each_pair's_order": {"agree": 20, "disagree": 0, "too_close_to_tell": 1}, "mean_difference": 1.98, "mean_absolute_difference_as_percent_of_the_mean_size": 73.4, "mean_absolute_difference_in_changes_between_members_as_percent_of_their_mean_size": 20.9}}}]}